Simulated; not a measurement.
{"formula": "Mg2PtZn", "space_group": "Pmmn", "property": "optical response and colour of a metal", "method": {"name": "r²SCAN", "program": "dft", "known_error": "In our tests on 21 metals, its reflectance near 633 nm missed the measured one by 4 percentage points in the median, but by 19 to 28 in copper, TiN and AuAl₂, and in an earlier test by 38 in VN."}, "notes": ["The spectrum is that of independent particles, without local fields or spin–orbit coupling. The free electrons' damping isn't calculated, but taken as 0.1 eV. The transitions between bands are smeared by 0.1 eV, and their lifetimes, which would smooth peaks and dips, are left out.", "A reflectance is a flat surface's at normal incidence, and the colour is that of its mirror reflection in daylight. They and ε are means over polarisations. The film is free-standing and has that mean ε, and the sunlight is AM1.5G. The sphere is far smaller than the wavelength, and a value for a range is a mean over photon energy.", "The lowest plasmon is taken as the first energy at which ε₁ rises through zero with an ε₂ under 2, or under 5 if that zero is sharp. The strongest peak of energy loss can lie far higher. Over 8 eV ε₁ often grazes zero, so the plasmon can be many eV wide, and another zero could have counted. Its energy hasn't been tested against measurement."], "values": {"unscreened_plasma_energy_of_free_electrons_eV": 7.22, "least_unscreened_plasma_energy_over_polarisations_eV": 6.7, "polarisation_of_plasmon_and_onset": "along a", "lowest_plasmon_eV": 12.25, "interband_onset_eV": null, "reflectance_percent": {"450 nm": 69, "550 nm": 79, "633 nm": 77, "650 nm": 77}, "permittivity_at_633_nm": {"ε1": -20, "ε2": 17}, "interband_ε2": {"0.5 eV": 41, "0.75 eV": 35, "1 eV": 32, "1.25 eV": 30, "1.5 eV": 27, "2 eV": 16, "3 eV": 5.5, "5 eV": 4.3}, "plasmonic_quality_−ε1/ε2_at_633_nm": 1.2, "colour_CIELAB": {"L*": 91, "a*": -3, "b*": 7, "C*": 8}, "sunlight_absorbed_by_an_opaque_piece_percent": 23, "daylight_through_a_10_nm_film_percent": 28, "width_of_hyperbolic_range_eV": 0.0, "absorption_of_a_small_sphere_in_water_um2_per_um3": {"400 to 700 nm": 21, "700 to 1350 nm": 3.0}, "mean_interband_ε2_from_800_to_2500_nm": 32}, "structure": {"origin_choice": 2, "cell": {"a": 4.565, "b": 5.841, "c": 4.847}, "sites": [["Mg", "4e", 0.25, 0.0018, 0.1897], ["Pt", "2a", 0.25, 0.25, 0.6875], ["Zn", "2b", 0.25, 0.75, 0.6543]], "relaxed_in": "r²SCAN", "starting_structure": "a calculated one from the Alexandria database"}, "ground_state": {"method": "r²SCAN", "program": "dft", "energy_above_hull_meV_per_atom": 57, "magnetic_order": "none"}, "notes_on_the_results": {"notes": ["The free electrons' plasma energy is 7.22 eV (7.8 along a, 7.1 along b and 6.7 along c). The plasmon is given for light polarised along a, where the crystal conducts best. With the transitions between bands, the lowest plasmon lies at 12.25 eV, where that polarisation's ε₁ rises through zero and ε₂, with the free electrons' part, is 1.2.", "Up to 8 eV, the mean ε₂ of the transitions between bands has a local peak of 7.2 at 3.8 eV. For light polarised along a, the ε₂ of the transitions between bands is already over 1 at 0.3 eV, the lowest energy that is looked at, so no onset is given. A clear window, in which it stays under 1 just above the plasmon, is looked for only where the plasmon lies under 5 eV.", "The absorption of a small sphere of it in water has no strong, clear peak between 0.5 and 5 eV, but rises to 116 μm² per μm³ by 5 eV. The sphere's plasmon needs ε₁ near −3.5 and a small ε₂.", "The remaining notes are on the crystal's structure and ground state.", "The crystal lies 57 meV per atom above another structure of this formula, one built by analogy with a form of Mg₂RhZn, in space group Cmcm."]}, "run_times": {"this_property": ["r²SCAN single point with independent-particle optics (8 atoms, 480 k-points, 240-point k-mesh for the optics, 102 bands, k·p interpolation between the k-points): 2.5 min on 4 vCPUs (Intel Xeon)."]}}